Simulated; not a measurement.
{"material": "amorphous BTaO₄ on monolayer WS₂", "family": "amorphous insulators on monolayer channels", "design": {"channel": "WS2", "host": "Ta", "guest": "B", "share": 0.5, "nitrogen": 0}, "what": "one cell of amorphous BTaO₄", "formula": "Ta18B18O72", "method": "Quenched from the melt with the learned potential PET-MAD, which also gave the vibrations, and relaxed with its cell in r²SCAN (our DFT code). The gap with vibrations is from one snapshot, so its difference from the gap at rest is noisy. A gap is at Γ. It passes over one filled level for every 20 anions, and up to as many empty ones that are spread over fewer than ten atoms. The optical permittivity is from r²SCAN in VASP.", "check_against_measurements": {"summary": "This method failed its check, against 20 barriers for holes by photoemission on MoS₂ and WS₂ of one or more layers. A change of insulator was 1.31 eV off (root mean square), where 0.5 was allowed and predicting no change gives 1.28. The values were 1.0 eV off, and the worst, one each of TiO₂ and ZnO, 2.5 eV. Three changes of channel on silica were 0.95 eV off, against 0.57. Six conduction edges by internal photoemission were from 0.4 eV too low to 1.4 eV too high. These figures are from before hydrogen was tethered to the anions in the melt. The channel's gap, which the barrier for electrons subtracts, is unchecked, as are the density, the permittivity and the bonds.", "properties": {}}, "caveats": ["By our own rule, a cell is partly crystallised if its cations' strongest Bragg peak is over half a perfect crystal's. Glassy ones have 0.15 to 0.4 of it, and some lie between.", "The hybrid's gaps of these glasses can miss those of real films by about 2 eV either way. Silica's is 9.9 eV against a measured 8.9 (Afanas'ev and Stesmans, 2000)."], "quench_ps": 14.4, "partly_crystallised": false, "density_g_cm3": 4.95, "optical_permittivity_zz": 3.087, "gap_ev": {"r2scan": 3.979, "hse06": 5.045, "dielectric_dependent_pbe0": 6.524, "dielectric_dependent_pbe0_with_vibrations": 6.544}, "cations": {"B": {"anions_around": 3.0, "median_bond_angstrom": 1.368}, "Ta": {"anions_around": 5.556, "median_bond_angstrom": 1.936}}, "largest_force_left_ev_angstrom": 0.04, "structure_from_learned_potential": {"lattice_angstrom": [[11.581, 0.0, 0.0], [0.0, 11.581, 0.0], [0.0, 0.0, 11.581]], "sites_fractional": [["O", 0.0976, 0.0784, 0.4943], ["O", 0.6848, 0.0241, 0.2467], ["O", 0.2835, 0.191, 0.4516], ["O", 0.4579, 0.7034, 0.9957], ["O", 0.984, 0.405, 0.7779], ["O", 0.5369, 0.4782, 0.1235], ["Ta", 0.4621, 0.861, 0.9907], ["Ta", 0.8821, 0.2783, 0.2241], ["Ta", 0.6943, 0.7226, 0.3744], ["O", 0.2117, 0.5908, 0.1142], ["Ta", 0.9469, 0.8413, 0.1505], ["O", 0.4929, 0.4004, 0.353], ["O", 0.576, 0.0953, 0.644], ["Ta", 0.8134, 0.0116, 0.3355], ["Ta", 0.0512, 0.4786, 0.4197], ["O", 0.3919, 0.4277, 0.5322], ["B", 0.1882, 0.5952, 0.9849], ["O", 0.493, 0.8726, 0.6214], ["O", 0.5561, 0.9568, 0.4231], ["O", 0.339, 0.7053, 0.2918], ["B", 0.369, 0.3295, 0.5935], ["B", 0.2463, 0.6562, 0.6554], ["B", 0.9843, 0.861, 0.6176], ["O", 0.9886, 0.6174, 0.4898], ["O", 0.7085, 0.587, 0.1585], ["O", 0.0363, 0.2501, 0.1758], ["B", 0.0929, 0.2695, 0.0726], ["O", 0.2439, 0.9457, 0.5555], ["O", 0.4651, 0.3732, 0.9154], ["O", 0.7774, 0.5884, 0.3666], ["B", 0.9492, 0.6478, 0.5964], ["O", 0.2581, 0.3099, 0.6301], ["O", 0.9116, 0.4104, 0.3325], ["O", 0.3568, 0.0599, 0.3135], ["Ta", 0.0006, 0.0801, 0.7884], ["O", 0.812, 0.1905, 0.1008], ["B", 0.3068, 0.1638, 0.3413], ["O", 0.6411, 0.133, 0.8381], ["O", 0.6232, 0.8988, 0.977], ["B", 0.134, 0.9706, 0.523], ["O", 0.0797, 0.533, 0.9661], ["O", 0.2857, 0.5453, 0.9288], ["O", 0.9062, 0.6819, 0.1442], ["Ta", 0.8634, 0.5462, 0.2205], ["Ta", 0.6351, 0.9235, 0.5708], ["B", 0.6424, 0.0667, 0.7432], ["B", 0.7227, 0.8379, 0.9929], ["O", 0.0289, 0.8836, 0.0228], ["O", 0.0291, 0.2967, 0.9788], ["O", 0.2067, 0.8802, 0.7792], ["Ta", 0.183, 0.6524, 0.2548], ["O", 0.776, 0.9887, 0.4899], ["B", 0.9795, 0.4591, 0.6742], ["Ta", 0.1444, 0.2339, 0.5394], ["O", 0.7962, 0.3427, 0.9064], ["O", 0.8047, 0.8745, 0.068], ["O", 0.6861, 0.7703, 0.5276], ["O", 0.4267, 0.8968, 0.8384], ["O", 0.1104, 0.0409, 0.893], ["O", 0.1756, 0.7166, 0.9523], ["O", 0.0235, 0.4051, 0.5781], ["O", 0.594, 0.2617, 0.0366], ["Ta", 0.4458, 0.5445, 0.9145], ["B", 0.4875, 0.3067, 0.005], ["O", 0.1685, 0.5839, 0.6615], ["O", 0.1972, 0.5435, 0.3868], ["O", 0.7156, 0.349, 0.2415], ["O", 0.2846, 0.2421, 0.254], ["O", 0.3772, 0.0737, 0.6853], ["O", 0.9485, 0.9716, 0.2505], ["O", 0.5432, 0.725, 0.3113], ["B", 0.2983, 0.2636, 0.1403], ["Ta", 0.955, 0.4414, 0.9324], ["O", 0.8887, 0.4275, 0.1105], ["O", 0.6393, 0.5588, 0.9687], ["O", 0.1045, 0.3197, 0.4087], ["O", 0.5372, 0.1817, 0.2658], ["O", 0.4583, 0.2566, 0.6201], ["O", 0.929, 0.7591, 0.6329], ["O", 0.7365, 0.7379, 0.9304], ["Ta", 0.1721, 0.875, 0.9379], ["O", 0.921, 0.5622, 0.672], ["O", 0.9699, 0.9466, 0.7018], ["B", 0.4396, 0.6708, 0.34], ["O", 0.8416, 0.5645, 0.92], ["Ta", 0.7457, 0.2055, 0.9507], ["O", 0.3221, 0.7366, 0.6452], ["O", 0.8602, 0.17, 0.3422], ["O", 0.0538, 0.8808, 0.5254], ["O", 0.2115, 0.267, 0.0627], ["O", 0.8673, 0.119, 0.8723], ["Ta", 0.5602, 0.3349, 0.2218], ["B", 0.4419, 0.4698, 0.4368], ["Ta", 0.3416, 0.9048, 0.6844], ["B", 0.4619, 0.1442, 0.6518], ["O", 0.0285, 0.566, 0.2688], ["B", 0.744, 0.6225, 0.9373], ["O", 0.2993, 0.9125, 0.0251], ["O", 0.0573, 0.1873, 0.6845], ["O", 0.7018, 0.9674, 0.7198], ["O", 0.4704, 0.5761, 0.7717], ["O", 0.483, 0.9274, 0.1521], ["O", 0.4463, 0.5863, 0.422], ["B", 0.6296, 0.5413, 0.0876], ["O", 0.7923, 0.8277, 0.3091], ["Ta", 0.5128, 0.0188, 0.2787], ["O", 0.0937, 0.7839, 0.2306], ["O", 0.411, 0.2912, 0.1031]]}, "structure_after_r2scan": {"lattice_angstrom": [[11.552, -0.122, -0.13], [-0.122, 11.604, -0.293], [-0.13, -0.293, 11.531]], "sites_fractional": [["O", 0.0918, 0.0733, 0.4943], ["O", 0.6848, 0.0256, 0.2454], ["O", 0.2783, 0.1852, 0.4496], ["O", 0.465, 0.7083, 0.987], ["O", 0.971, 0.3926, 0.7747], ["O", 0.5357, 0.4861, 0.1338], ["Ta", 0.4718, 0.8646, 0.9795], ["Ta", 0.8776, 0.2777, 0.2234], ["Ta", 0.6989, 0.7153, 0.3508], ["O", 0.2043, 0.6141, 0.111], ["Ta", 0.9541, 0.8409, 0.1615], ["O", 0.4952, 0.4072, 0.3568], ["O", 0.5751, 0.0963, 0.6376], ["Ta", 0.8132, 0.0147, 0.3371], ["Ta", 0.0626, 0.4707, 0.4207], ["O", 0.3946, 0.4269, 0.5353], ["B", 0.1845, 0.6017, 0.9807], ["O", 0.4857, 0.8709, 0.6036], ["O", 0.5498, 0.9656, 0.4171], ["O", 0.3345, 0.7119, 0.3111], ["B", 0.372, 0.3299, 0.5937], ["B", 0.2541, 0.6461, 0.6582], ["B", 0.9843, 0.8566, 0.6198], ["O", 0.0094, 0.6095, 0.4995], ["O", 0.7026, 0.6073, 0.1808], ["O", 0.0298, 0.2508, 0.171], ["B", 0.0874, 0.2689, 0.0698], ["O", 0.2382, 0.9397, 0.5476], ["O", 0.458, 0.3738, 0.9189], ["O", 0.7989, 0.5956, 0.3734], ["B", 0.9638, 0.6396, 0.604], ["O", 0.2618, 0.3101, 0.6311], ["O", 0.9173, 0.4102, 0.3334], ["O", 0.3556, 0.0657, 0.3004], ["Ta", 0.9979, 0.0823, 0.7915], ["O", 0.802, 0.1887, 0.098], ["B", 0.303, 0.1656, 0.3372], ["O", 0.6256, 0.1265, 0.8395], ["O", 0.6349, 0.9033, 0.975], ["B", 0.127, 0.966, 0.5192], ["O", 0.0776, 0.5316, 0.9619], ["O", 0.285, 0.548, 0.9336], ["O", 0.911, 0.6778, 0.1477], ["Ta", 0.8708, 0.5462, 0.2248], ["Ta", 0.6303, 0.9207, 0.5586], ["B", 0.6335, 0.0629, 0.7392], ["B", 0.7304, 0.8371, 0.9897], ["O", 0.0503, 0.8818, 0.0475], ["O", 0.0249, 0.2947, 0.9741], ["O", 0.2074, 0.8921, 0.7749], ["Ta", 0.1823, 0.6566, 0.2618], ["O", 0.7731, 0.9937, 0.4895], ["B", 0.9823, 0.4483, 0.6744], ["Ta", 0.1425, 0.2313, 0.5422], ["O", 0.7875, 0.3411, 0.9051], ["O", 0.8192, 0.8703, 0.0634], ["O", 0.684, 0.7731, 0.5049], ["O", 0.4345, 0.8987, 0.8274], ["O", 0.0972, 0.0362, 0.9034], ["O", 0.1718, 0.7166, 0.9355], ["O", 0.0303, 0.3938, 0.5792], ["O", 0.5884, 0.2676, 0.0385], ["Ta", 0.4439, 0.5437, 0.9156], ["B", 0.4822, 0.3108, 0.0078], ["O", 0.1853, 0.5644, 0.6649], ["O", 0.2061, 0.5333, 0.3786], ["O", 0.7184, 0.3611, 0.2407], ["O", 0.2829, 0.2471, 0.2558], ["O", 0.3777, 0.0754, 0.6815], ["O", 0.9528, 0.9771, 0.2599], ["O", 0.5378, 0.7174, 0.3116], ["B", 0.2945, 0.267, 0.1425], ["Ta", 0.9493, 0.4379, 0.931], ["O", 0.8858, 0.4267, 0.1082], ["O", 0.6414, 0.5597, 0.9836], ["O", 0.1056, 0.3108, 0.4078], ["O", 0.5422, 0.1877, 0.2634], ["O", 0.4603, 0.2567, 0.6169], ["O", 0.9411, 0.7508, 0.6428], ["O", 0.7316, 0.733, 0.9268], ["Ta", 0.1724, 0.8761, 0.9334], ["O", 0.9335, 0.5551, 0.6759], ["O", 0.9656, 0.9471, 0.7012], ["B", 0.4365, 0.6719, 0.3519], ["O", 0.8394, 0.562, 0.9222], ["Ta", 0.7382, 0.2042, 0.9465], ["O", 0.3191, 0.7356, 0.6472], ["O", 0.8574, 0.1761, 0.3418], ["O", 0.0447, 0.8767, 0.5233], ["O", 0.2065, 0.2671, 0.0633], ["O", 0.8581, 0.1224, 0.8636], ["Ta", 0.5607, 0.3403, 0.2237], ["B", 0.4422, 0.4743, 0.4433], ["Ta", 0.3396, 0.9063, 0.6763], ["B", 0.4624, 0.1451, 0.6467], ["O", 0.0333, 0.562, 0.2727], ["B", 0.7431, 0.6199, 0.9421], ["O", 0.307, 0.9153, 0.0114], ["O", 0.0661, 0.1826, 0.6921], ["O", 0.6918, 0.9642, 0.7148], ["O", 0.4648, 0.565, 0.7714], ["O", 0.4859, 0.9286, 0.1442], ["O", 0.4423, 0.5904, 0.4335], ["B", 0.627, 0.5522, 0.1027], ["O", 0.7932, 0.8312, 0.2992], ["Ta", 0.5121, 0.0251, 0.2737], ["O", 0.0893, 0.7848, 0.2584], ["O", 0.407, 0.2964, 0.1062]]}, "run_times": ["r²SCAN and HSE06 on the channel in our DFT code, 2 runs (3 to 12 atoms): 22 to 28 s each on 16 vCPUs (AMD EPYC, Intel Xeon).", "melt, quench and vibrations of the glass with PET-MAD, 6 runs (108 atoms): 2,777 to 2,928 s each on 4 vCPUs (AMD EPYC).", "r²SCAN relaxation of the glass in our DFT code, 6 runs (108 atoms): 196 to 463 s each on 16 vCPUs (AMD EPYC).", "levels of the glass in our DFT code, once with HSE06 and twice with dielectric-dependent PBE0, 6 runs (108 atoms): 207 to 938 s each on 16 vCPUs (AMD EPYC).", "melt and quench of the film with PET-MAD, 16 runs (132 atoms): 1,993 to 2,353 s each on 4 vCPUs (AMD EPYC).", "relaxation of the sheet on the film with PET-MAD and D3, 16 runs (168 atoms): 502 to 789 s each on 4 vCPUs (AMD EPYC).", "r²SCAN+rVV10 relaxation of the stack in our DFT code, 16 runs (168 atoms): 70 to 147 s each on 16 vCPUs (AMD EPYC, Intel Xeon)."]}